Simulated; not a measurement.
{"material": "amorphous Si₉₀Zr₁₀ oxide", "family": "silicate glasses and oxynitrides", "design": {"base": "Si", "second": "Zr", "second_percent": 10, "third": null, "third_percent": 0, "fourth": null, "fourth_percent": 0, "nitrogen": 0}, "nominal_atomic_percent": {"O": 66.67, "Si": 30.0, "Zr": 3.33}, "method": "One cell of this glass, which learned potentials quenched from the melt and DFT then relaxed. One cell's values scatter about the glass's. Springs kept the hot anions from pairing. So fast a quench leaves more disorder than a real glass has, and the composition may really crystallise or unmix. VASP then calculated the cells in r²SCAN+rVV10 at one k-point, without spin. A cell counts as relaxed if no force is over 0.15 eV/Å. A learned potential proposes how the ions follow a strain or a field, and directions in which it slides are pinned. That can leave one cell's modulus a fifth too high. The moduli are Voigt's averages, an upper bound. Neighbours are counted within 1.32 times the cation's usual distance to its three nearest anions, and their means are over the cations. The mean bond length averages each kind of bond's median. The formation energy is from the elements' crystals and molecules, whose runs had their own cutoff and k-meshes, with no correction. The electrons' responses are plain r²SCAN's. The spectrum is of independent electrons on a finer mesh, with the empty bands raised by HSE06's shift. Tauc's line is fitted where α is 30,000 to 100,000 per cm, and no gap is given where it ends well below the cells' lowest transitions. The index is at 633 nm, from ε∞ in a finite field, with that spectrum's dispersion.", "check_against_measurements": {"summary": "Against measurements on dense films and bulk glasses of oxides and oxynitrides, this method's mean error, and its root-mean-square error in a change, were: density 1% low and 5% (45 cases); Young's modulus 18% low and 21% (29 cases); index 1% high and 3% (34 cases); dielectric constant κ 3% low and 37% (76 cases); Tauc gap 13% low and 23% (31 cases, and 1 with no value). Over amorphous materials of all sorts, they were 1% high and 2% for 50 bond lengths, and 1% high and 13% for 53 coordination numbers. No formation energy or thermal conductivity was compared.", "properties": {"density": {"bar": "met", "least_change_taken_as_resolved": "12%"}, "Young's modulus": {"bar": "missed, with an error in a change of 21% (23% among films), against a bar of 11% and 64% for predicting no change", "least_change_taken_as_resolved": "26%"}, "refractive index": {"bar": "missed, with an error in a change of 4.1% among films, against a bar of 3.5% and 19% for predicting no change", "least_change_taken_as_resolved": "7%"}, "dielectric constant κ": {"bar": "missed, with an error in a change of 37% (45% among films), against a bar of 15% and 90% for predicting no change", "least_change_taken_as_resolved": "57%"}, "Tauc gap": {"bar": "missed, with an error in a change of 23%, against a bar of 9% and 39% for predicting no change", "least_change_taken_as_resolved": "26%"}, "mean bond length": {"bar": "missed, with an error in a change of 2.7% among films, against a bar of 2% and 22% for predicting no change", "least_change_taken_as_resolved": "4%"}, "mean coordination number": {"bar": "missed, with an error in a change of 13% (15% among films), against a bar of 10% and 69% for predicting no change", "least_change_taken_as_resolved": "17%"}}}, "atoms_in_the_cell": {"O": 66, "Si": 30, "Zr": 3}, "density_g_per_cm3": 2.392, "youngs_modulus_gpa": 66.615, "mean_coordination": 4.152, "mean_bond_length_angstrom": 1.67, "formation_energy_ev_per_atom": -3.017, "static_dielectric_constant": 4.301, "refractive_index": 1.499, "tauc_gap_ev": 6.349, "bulk_modulus_gpa": 34.506, "shear_modulus_gpa": 28.269, "electronic_dielectric_constant": 2.218, "hse06_gap_between_levels_at_gamma_ev": 6.665, "failures": [], "structure_from_the_learned_potential": {"cubic_cell_side_angstrom": 11.49, "positions_angstrom": {"O": [[2.014, 2.643, 5.977], [1.436, 0.815, 10.427], [6.351, 9.536, 8.714], [11.191, 4.735, 8.572], [5.282, 8.149, 1.539], [9.371, 5.7, 7.055], [11.125, 6.765, 5.308], [10.146, 8.2, 7.276], [7.611, 4.149, 5.124], [0.931, 9.296, 2.184], [5.043, 8.646, 6.724], [1.517, 3.29, 10.094], [7.951, 2.744, 0.031], [9.183, 5.978, 9.688], [0.902, 7.039, 7.829], [5.402, 4.211, 3.697], [0.276, 4.752, 0.515], [2.459, 0.043, 6.316], [1.681, 5.779, 9.964], [3.48, 4.849, 5.263], [10.871, 5.439, 2.926], [3.301, 8.992, 3.135], [0.916, 9.647, 7.386], [11.174, 7.212, 1.142], [6.255, 4.911, 7.922], [7.488, 9.586, 5.814], [3.762, 2.151, 10.798], [7.633, 7.933, 2.423], [1.43, 7.139, 3.605], [9.176, 5.506, 0.734], [6.371, 1.876, 4.615], [6.494, 0.981, 1.4], [11.422, 1.118, 8.285], [5.671, 8.955, 4.131], [7.518, 7.45, 11.415], [1.392, 9.585, 4.806], [8.705, 0.292, 0.328], [2.015, 4.802, 7.385], [8.03, 10.736, 2.819], [11.37, 0.044, 5.87], [6.935, 9.903, 0.632], [10.268, 9.449, 0.597], [5.511, 11.17, 5.82], [7.27, 7.486, 7.631], [8.55, 7.231, 5.243], [5.484, 3.402, 0.801], [6.885, 5.258, 10.489], [9.421, 1.77, 6.797], [4.28, 6.618, 3.357], [10.152, 8.731, 3.206], [8.292, 1.295, 9.312], [11.414, 8.59, 9.664], [7.443, 3.142, 2.581], [0.992, 4.702, 4.804], [4.413, 1.894, 6.372], [10.729, 10.993, 10.145], [2.811, 1.703, 8.366], [8.925, 9.128, 9.811], [10.415, 1.975, 10.651], [8.659, 3.656, 8.368], [9.501, 10.828, 7.56], [6.862, 1.723, 7.207], [2.95, 4.398, 0.47], [5.159, 6.991, 9.06], [5.679, 6.241, 5.397], [4.558, 4.51, 9.962]], "Si": [[1.105, 5.566, 8.464], [2.125, 4.251, 5.862], [5.853, 9.6, 5.656], [11.4, 0.904, 9.896], [0.37, 6.003, 4.09], [5.726, 5.44, 9.345], [6.839, 8.356, 1.078], [6.745, 3.348, 4.028], [10.703, 5.688, 1.317], [8.841, 1.572, 10.834], [10.319, 9.506, 10.481], [1.75, 8.744, 3.465], [7.552, 11.221, 1.346], [10.443, 0.552, 7.104], [1.587, 4.585, 11.075], [4.247, 3.631, 11.294], [4.668, 8.157, 3.042], [5.814, 8.137, 8.102], [2.438, 1.967, 9.896], [2.899, 1.541, 6.769], [6.821, 2.568, 1.201], [1.184, 10.569, 6.061], [9.61, 4.951, 8.514], [8.204, 6.041, 11.007], [8.27, 2.121, 7.901], [5.843, 1.266, 6.01], [9.833, 7.009, 6.164], [0.145, 8.424, 8.08], [10.971, 8.675, 1.815], [4.683, 5.464, 4.406]], "Zr": [[7.228, 5.671, 6.366], [8.3, 9.026, 3.858], [8.235, 9.393, 8.006]]}}, "structure_relaxed_by_dft": {"cubic_cell_side_angstrom": 11.468, "positions_angstrom": {"O": [[1.998, 2.637, 5.973], [1.439, 0.792, 10.394], [6.326, 9.512, 8.689], [11.179, 4.701, 8.562], [5.272, 8.141, 1.517], [9.372, 5.696, 7.04], [11.11, 6.795, 5.294], [10.108, 8.197, 7.273], [7.624, 4.122, 5.131], [0.935, 9.284, 2.168], [5.023, 8.613, 6.699], [1.519, 3.275, 10.09], [7.94, 2.754, 0.023], [9.171, 5.974, 9.662], [0.874, 7.015, 7.816], [5.408, 4.186, 3.706], [0.262, 4.743, 0.516], [2.452, 0.04, 6.314], [1.68, 5.769, 9.958], [3.468, 4.84, 5.241], [10.834, 5.44, 2.928], [3.304, 8.972, 3.138], [0.902, 9.63, 7.372], [11.133, 7.207, 1.13], [6.218, 4.877, 7.9], [7.471, 9.56, 5.812], [3.76, 2.135, 10.802], [7.626, 7.915, 2.409], [1.432, 7.123, 3.581], [9.143, 5.494, 0.733], [6.382, 1.854, 4.596], [6.491, 0.992, 1.406], [11.405, 1.127, 8.251], [5.678, 8.924, 4.111], [7.496, 7.441, 11.372], [1.386, 9.559, 4.797], [8.706, 0.307, 0.339], [2.037, 4.798, 7.385], [8.034, 10.718, 2.826], [11.34, 0.046, 5.84], [6.932, 9.897, 0.636], [10.239, 9.452, 0.602], [5.493, 11.137, 5.799], [7.246, 7.452, 7.623], [8.525, 7.215, 5.234], [5.48, 3.41, 0.816], [6.868, 5.24, 10.458], [9.396, 1.785, 6.77], [4.295, 6.591, 3.333], [10.138, 8.708, 3.212], [8.281, 1.301, 9.292], [11.391, 8.575, 9.659], [7.46, 3.148, 2.575], [0.974, 4.708, 4.82], [4.403, 1.894, 6.334], [10.685, 10.98, 10.097], [2.829, 1.706, 8.354], [8.894, 9.106, 9.8], [10.41, 1.984, 10.627], [8.629, 3.662, 8.343], [9.469, 10.824, 7.538], [6.839, 1.707, 7.194], [2.939, 4.387, 0.496], [5.132, 6.964, 9.047], [5.677, 6.228, 5.395], [4.532, 4.492, 9.953]], "Si": [[1.11, 5.548, 8.456], [2.12, 4.245, 5.859], [5.838, 9.568, 5.639], [11.382, 0.904, 9.864], [0.365, 6.002, 4.086], [5.697, 5.414, 9.325], [6.832, 8.345, 1.065], [6.758, 3.331, 4.025], [10.667, 5.681, 1.317], [8.835, 1.58, 10.812], [10.289, 9.496, 10.464], [1.749, 8.729, 3.452], [7.553, 11.211, 1.354], [10.417, 0.565, 7.075], [1.582, 4.574, 11.069], [4.234, 3.62, 11.294], [4.667, 8.134, 3.021], [5.787, 8.107, 8.084], [2.446, 1.951, 9.885], [2.895, 1.539, 6.757], [6.82, 2.578, 1.201], [1.176, 10.55, 6.045], [9.603, 4.94, 8.496], [8.183, 6.029, 10.976], [8.246, 2.124, 7.88], [5.83, 1.254, 5.987], [9.814, 7.009, 6.151], [0.135, 8.409, 8.073], [10.946, 8.669, 1.81], [4.683, 5.446, 4.4]], "Zr": [[7.22, 5.644, 6.365], [8.283, 9.004, 3.857], [8.213, 9.379, 7.995]]}}, "run_times": ["melt and quench on the learned potential PET-MAD-S 1.6 (with VASP's single points, to correct its pressure), 6 runs (99 to 102 atoms): 3,942 to 9,111 s each on 4 vCPUs (AMD EPYC, Intel Xeon).", "r²SCAN+rVV10 relaxation in VASP, 6 runs (99 to 102 atoms): 442 to 699 s each on 16 vCPUs (AMD EPYC).", "r²SCAN response to a field in VASP, 4 runs (99 to 102 atoms): 837 to 3,121 s each on 16 vCPUs (AMD EPYC, Intel Xeon).", "r²SCAN response to a field in VASP (again, by damped steps, as the Born charges had missed their sum rule), 3 runs (99 to 102 atoms): 1,271 to 3,292 s each on 16 vCPUs (AMD EPYC, Intel Xeon).", "r²SCAN+rVV10 force constants in VASP, 4 runs (99 to 102 atoms): 441 to 1,039 s each on 16 vCPUs (AMD EPYC, Intel Xeon).", "r²SCAN+rVV10 elastic constants in VASP, 5 runs (99 to 102 atoms): 567 to 1,328 s each on 16 vCPUs (AMD EPYC, Intel Xeon).", "HSE06 levels in VASP, 4 runs (99 to 102 atoms): 142 to 227 s each on 16 vCPUs (AMD EPYC, Intel Xeon).", "r²SCAN optical spectrum in VASP, 4 runs (99 to 102 atoms): 474 to 664 s each on 16 vCPUs (AMD EPYC, Intel Xeon).", "r²SCAN+rVV10 elastic constants in VASP, with no result: 764 s on 16 vCPUs (AMD EPYC)."]}